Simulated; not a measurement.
{"material": "amorphous La₆₂Hf₃₈ oxide", "nominal_atomic_percent": {"Hf": 14.13, "La": 23.05, "O": 62.83}, "how_its_cells_were_made": "The learned potential PET-MAD-S 1.6 cooled 6 melts of about 100 atoms (starting temperature 4300 to 4500 K) at 94 to 300 K/ps, with its pressure corrected to DFT's, to 45% of their starting temperature, and then to 300 K in a few ps. VASP, in r²SCAN+rVV10 without spin, then relaxed each glass's atoms and volume at 0 K. Springs kept the hot anions from pairing. So fast a quench leaves more disorder than a real glass has, and the composition may really crystallise or unmix.", "cells": 6, "density": {"method": "The volume that VASP's r²SCAN+rVV10 gave after the learned potential's quench.", "known_error": "It was 4% from the measured density (root mean square) in 45 oxide glasses and dense films.", "g_per_cm3": 7.29}, "thermal_conductivity": {"method": "Calculated by the harmonic theory of Allen and Feldman, in r²SCAN+rVV10 without spin, by our plane-wave PAW DFT code. That relaxed each cell's atoms again at its volume, to 0.003 eV/Å, and found its force constants by perturbation theory, at 500 eV and Γ. They were interpolated to 4×4×4 wavevectors, with the long-ranged forces of the Born charges. A mode's diffusivity sums its couplings to the others by the heat flux, and we gave that sum's delta function a Gaussian's standard deviation of 0.86 to 0.92 meV, which is four spacings of the lower half of the modes. The modes have Bose–Einstein statistics, and the structure is frozen at every temperature. Anharmonicity, the long free paths of sound waves, any electrons' heat and a film's interfaces are left out.", "known_error": "It usually reads low, and it failed its check on films. For about 55 bulk oxide glasses at room temperature, it gave a median 0.8 of the measured value, and 0.65 to 1.1 for eight in ten. About a quarter of those were measured as diffusivities, which we multiplied by our own heat capacities. For 19 oxide and nitride films the median was 0.8 too, but that range was 0.5 to 1.6, and it predicted the changes between one laboratory's films no better than assuming none. In–Zn and In–Ga–Zn oxides read 0.45 to 0.75, and no oxide of Hf or Zr could be checked. Other temperatures are nearly unchecked, and the cold values can be much lower still, as Si₃N₄'s was at 100 K.", "numerical_tests": "In tests on three to fourteen oxide cells each, other k-points, a higher cutoff or HSE06 moved the value at 300 K by under 2%. Twice the atoms moved Al₂O₃'s by 2%, and SiO₂'s by −1 ± 8%. VASP's force constants, with our own sum, agreed within 3% in two cells.", "cautions": ["Some of these results are doubtful; see the notes after them."], "at_300_k_w_per_m_k": 0.74, "its_standard_error_over_the_cells": 0.008, "by_cell_at_300_k_w_per_m_k": {"1": 0.755, "2": 0.757, "3": 0.714, "4": 0.753, "5": 0.746, "6": 0.718}, "thermal_diffusivity_at_300_k_mm2_per_s": 0.334, "by_temperature_w_per_m_k": {"100 K": 0.415, "150 K": 0.548, "200 K": 0.639, "250 K": 0.699, "300 K": 0.74, "400 K": 0.789, "500 K": 0.815, "600 K": 0.83}, "notes_on_the_results": {"cautions": ["In cells 2 and 3, some interpolated modes away from Γ are imaginary, and are left out."]}}, "minimum_thermal_conductivity": {"method": "Cahill and Pohl's formula, for comparison, with the speeds of sound from Voigt's averages of VASP's r²SCAN+rVV10 elastic constants. For those a learned potential proposed how the ions follow a strain.", "known_error": "For about 75 oxides and nitrides, the value at 300 K was a median 1.0 times the measured one, and 0.7 to 1.6 for eight in ten. Such cells' Young's moduli average about a fifth under the measured ones, so the speeds are probably a tenth low.", "longitudinal_and_transverse_speeds_km_per_s": [4.43, 2.22], "at_300_k_w_per_m_k": 0.74, "at_high_temperature_w_per_m_k": 0.8}, "thermodynamics": {"method": "Our harmonic sums over the same r²SCAN+rVV10 modes of our DFT code, at constant volume.", "known_error": "They weren't checked against measurements. They leave out anharmonicity, expansion, the glass transition and the configurational entropy.", "heat_capacity_j_per_g_k": {"100 K": 0.148, "150 K": 0.21, "200 K": 0.253, "250 K": 0.283, "300 K": 0.304, "400 K": 0.329, "500 K": 0.343, "600 K": 0.351}, "vibrational_entropy_at_300_k_j_per_k_and_mole_of_atoms": 24.4, "zero_point_energy_mev_per_atom": 55.3}, "vibrations": {"method": "Our sums over the same harmonic r²SCAN+rVV10 modes and Allen–Feldman diffusivities of our DFT code, with the cells pooled. A participation ratio is 1 where all atoms share a mode's energy equally.", "known_error": "They weren't checked against measurements. In four cells of various glasses, VASP's wavenumbers agreed within about 5 cm⁻¹ (root mean square). So small a cell describes the lowest band poorly, and overstates a localised mode's participation ratio.", "columns": ["per cent of the modes", "their mean diffusivity in mm²/s", "per cent of the conductivity at 300 K", "their mean participation ratio at Γ", "per cent of the infrared intensity at Γ, by the Born charges of every cell"], "by_wavenumber_per_cm": {"0 to 50": [3.1, 0.718, 8.0, 0.23, 0.3], "50 to 100": [11.4, 0.46, 18.9, 0.27, 1.4], "100 to 150": [12.3, 0.386, 16.9, 0.3, 3.4], "150 to 200": [10.6, 0.291, 10.7, 0.36, 6.5], "200 to 250": [9.1, 0.236, 7.1, 0.38, 12.7], "250 to 300": [8.7, 0.277, 7.6, 0.34, 22.9], "300 to 350": [8.5, 0.314, 8.0, 0.33, 18.9], "350 to 400": [7.3, 0.306, 6.3, 0.32, 10.3], "400 to 450": [6.4, 0.281, 4.7, 0.29, 6.5], "450 to 500": [6.2, 0.286, 4.2, 0.27, 5.9], "500 to 550": [5.5, 0.294, 3.6, 0.29, 4.5], "550 to 600": [4.1, 0.294, 2.4, 0.24, 3.3], "600 to 650": [2.4, 0.27, 1.2, 0.2, 1.4], "650 to 700": [2.2, 0.1, 0.4, 0.16, 0.7], "700 to 750": [1.7, 0.044, 0.1, 0.08, 0.8], "750 to 800": [0.4, 0.018, 0.0, 0.05, 0.3], "800 to 850": [0.1, 0.013, 0.0, 0.02, 0.1]}}, "dielectric_response": {"method": "Perturbation theory in r²SCAN+rVV10 by our DFT code, on a shifted 2×2×2 mesh, with the ions' part from the harmonic modes at Γ. One soft mode can dominate that part in a cell, so these are medians over every cell.", "known_error": "These weren't themselves checked against measurements. In 356 oxide cells both constants were a median 2% above those of a method in VASP, whose static constant erred by about 25% against measured oxides. That one was 1.6 to 1.8 times too high for five of nine films with much La or Zr, and only 0.4 to 0.6 of the four highest measured constants, those of Nb₂O₅, SrTa₂O₆, LaLuO₃ and a bismuth borate.", "electronic_dielectric_constant": 4.26, "static_dielectric_constant": 24.6, "mean_born_charges_e": {"Hf": 4.76, "La": 4.14, "O": -2.59}}, "notes_on_the_results": {"remarks": ["1 of the 6 melts showed Bragg peaks at first, and ended amorphous only when cooled again, faster."]}, "run_times": ["r²SCAN+rVV10 relaxation, perturbation theory with a field and Allen–Feldman sums in our DFT code, 6 runs (97 to 102 atoms): 785 to 915 s each on 16 vCPUs (AMD EPYC)."]}